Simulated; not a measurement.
{"formula": "PtF4", "space_group": "P2/c", "property": "Bader charges", "method": {"name": "r²SCAN+rVV10, with Bader's analysis of the density", "program": "our DFT code", "known_error": "In our tests on over 100 crystals, our DFT code's and VASP's mean charges of an element differed by 0.01 e in the median, and by about 0.3 e at most, in perchlorates, where our DFT code's match a calculation with all the electrons."}, "notes": ["A Bader charge is not an oxidation state: in a salt it's usually smaller, and in an alloy it also counts how the atoms share the space.", "Our own script averages the atoms' charges, and gives any maximum of the density on a bond between two like atoms of a non-metal or metalloid to those atoms.", "The values leave out spin–orbit coupling.", "The remaining notes are on the crystal's structure and ground state.", "In our tests on compounds of Rh, Ir, Pd, Pt or Au with oxygen or a halogen, the gap in r²SCAN+rVV10 was typically 30 to 50% narrower than HSE06's, which may itself be too wide."], "structure": {"cell": {"a": 4.831, "b": 5.434, "c": 5.453, "beta": 111.54}, "sites": [["Pt", "2e", 0, 0.1338, 0.25], ["F", "4g", 0.2374, 0.1225, 0.0232], ["F", "4g", 0.2411, 0.3633, 0.491]], "relaxed_in": "r²SCAN+rVV10", "starting_structure": "a calculated one from the Open Quantum Materials Database"}, "values": {"mean_charges_e": {"Pt": 1.98, "F": -0.5}, "mean_basin_volumes_Å3": {"Pt": 12.6, "F": 13.5}}, "ground_state": {"method": "r²SCAN+rVV10", "program": "our DFT code", "energy_above_hull_meV_per_atom": 70, "magnetic_order": "none"}, "notes_on_the_results": {"notes": ["The remaining notes are on the crystal's structure and ground state.", "The crystal lies 70 meV per atom above another structure of this formula, a measured one (COD 4030430) in space group Fdd2."]}, "run_times": {"this_property": ["Our DFT code, r²SCAN+rVV10 single point with Bader charges (10 atoms, 280 k-points): 30 s on 4 vCPUs (Intel Xeon)."]}}